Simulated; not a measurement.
{"formula": "Ba(OH)Br", "space_group": "Pnma", "property": "doping limits", "method": {"name": "r²SCAN supercells of the charged native defects, at one k-point, corrected for their size, and set against HSE06's band edges", "program": "VASP 6.6.1, with our DFT code for the band edges and the permittivity, and pydefect 0.10.1 for the correction", "known_error": "Where two crystals' limits differed by 0.75 eV or more, the one with the lower value had reached the higher measured carrier density in 26 of 26 p-type pairs, mostly against three oxides, and 36 of 47 n-type ones, and in wide gaps the limits can be too hopeful by 0.7 eV or more."}, "notes": ["The limits are from vacancies of Ba, O, H and Br; the vacancy of a whole OH ion; interstitial Ba, O, H and Br; the antisites O on Ba, O on H, Br on O, Br on Ba, Br on H, Ba on O, Ba on Br, H on O, O on Br and H on Ba. Net charges are in brackets, with any spin. With its electrons paired, each is taken at its usual charges, or, if it has none, at growing charges of both signs, up to one that is too great for it, and beyond 4 only as far as its ions' full charges lead. Unpaired electrons are tried where one of those states has a level for them. A listed state needn't be the defect's stable one anywhere in the gap, and at a high charge may include carriers that the host traps beside it. No molecular ion was calculated as an interstitial. The supercell has 64 atoms, and its images lie 11.6 Å apart. There, at one mean-value k-point, away from Γ, VASP relaxed 74 defect structures with PBEsol, and then, with r²SCAN, each defect's best at each charge that it held. A relaxation stops, often at its first step in the second functional, once it is predicted to gain under 4 meV more in the first or 8 meV in the second, and that gain is counted. One that runs out of steps may have up to 50 meV left. The size correction (after Kumagai and Oba) uses a static permittivity of 7.3 to 12.3 by axis.", "A limit is the Fermi level at which the first of these native defects costs nothing, and says nothing of whether a dopant dissolves or is shallow. The growth may be as rich in Br as the element is at 0 K, and isn't limited by the hot gas.", "The remaining notes are on the crystal's structure and ground state.", "The gap in r²SCAN is typically 20 to 30% too narrow, by our tests."], "caution": "Some of these results are doubtful; see the notes after them.", "values": {"host_band_gap_eV": 5.75, "p_type_limit_above_valence_band_eV": 1.62, "n_type_limit_below_conduction_band_eV": null, "growth_for_these_limits": "the best for each doping", "are_only_lower_bounds": true}, "structure": {"cell": {"a": 7.606, "b": 4.391, "c": 10.523}, "sites": [["Ba", "4c", 0.1966, 0.25, 0.0919], ["O", "4c", 0.3612, 0.25, 0.4624], ["H", "4c", 0.2645, 0.25, 0.4032], ["Br", "4c", 0.4654, 0.25, 0.8227]], "relaxed_in": "r²SCAN", "starting_structure": "a calculated one from the Materials Project"}, "ground_state": {"method": "r²SCAN", "program": "our DFT code", "energy_above_hull_meV_per_atom": 0, "magnetic_order": "none"}, "notes_on_the_results": {"notes": ["Aligned by the mean electrostatic potential, HSE06's valence-band top lies 0.63 eV below r²SCAN's, and its conduction-band bottom 0.12 eV above r²SCAN's, whose gap is 5.00 eV with the supercell's settings. The chemical potentials are bounded by the crystal's competing phases, calculated in our DFT code with r²SCAN at 0 K, and by H₂ and O₂ at 1000 K and 1 bar, with free energies from CODATA and the NIST-JANAF tables. Any lower form of its own formula is ignored.", "p-type limit: 1.62 eV, counted from the valence-band top into the gap. With the Fermi level there, the OH vacancy (+) and interstitial H (+) cost nothing. This is in the growth that favours p-type doping most, with chemical potentials, counted from the elements at 0 K, of −5.28 eV for Ba, −1.10 eV for O, −1.10 eV for H and −1.37 eV for Br, in equilibrium with O₂ gas at 1000 K and 1 bar and solid Ba(OH)₂ from the Materials Project.", "In that growth, with the Fermi level at the valence-band top, the formation energies, in the order in which the donors would pin it, are −1.62 eV for the OH vacancy (+), −1.62 eV for interstitial H (+), −1.53 eV for the Br vacancy (+), −1.33 eV for the O vacancy (2+), 0.51 eV for Br on O (+), 0.57 eV for H on O (+), 0.69 eV for O on H (+, spin 1), 1.24 eV for interstitial Br (+), 1.56 eV for the O vacancy (+, spin 1/2), 3.11 eV for Br on Ba (+), 4.25 eV for O on Ba (+, spin 1/2) and 5.66 eV for Ba on Br (+). For interstitial Ba (2+), Br on H (2+), Ba on O (2+), Ba on O (4+), Ba on Br (3+) and Ba on Br (2+) there is only a rough estimate from PBEsol, by which each would pin the Fermi level later. Around the OH vacancy (+), its 3 nearest Ba (at first 2.76 to 2.95 Å away) move about 0.2 Å outwards, counted from where the ion's middle was.", "n-type limit: not settled, since the whole cell rearranged around one form of interstitial O (2−), which might pin first. The structures that did settle put it at 1.42 eV or more, counted from the conduction-band bottom into the gap. With the Fermi level at that value, the H vacancy (−) costs nothing. This is with chemical potentials, counted from the elements at 0 K, of −2.96 eV for Ba, −2.66 eV for O, −0.71 eV for H and −2.53 eV for Br, in equilibrium with H₂ gas at 1000 K and 1 bar, solid Ba(OH)₂ from the Materials Project and solid Ba₂OBr₂ from the Materials Project.", "In that growth, with the Fermi level at the conduction-band bottom, the formation energies, in the order in which the acceptors would pin it, are −1.42 eV for the H vacancy (−), −1.00 eV for O on Br (−), −1.26 eV for interstitial O (2−), −0.38 eV for H on Ba (−), 0.54 eV for Br on Ba (2−, spin 1/2), 0.37 eV for interstitial H (−), 1.20 eV for O on Ba (2−), 0.68 eV for interstitial Br (−), 0.82 eV for O on H (−), 1.11 eV for interstitial O (−, spin 1/2), 1.48 eV for the Br vacancy (−), 3.62 eV for Br on Ba (−) and 7.31 eV for Ba on Br (−, spin 1). For the Ba vacancy (2−), a lower form of O on Ba (2−), O on Ba (4−), O on Ba (−), O on H (3−), Br on Ba (3−), Br on H (2−), Ba on O (2−), Ba on O (4−), a lower form of Ba on Br (−, spin 1), Ba on Br (3−), Ba on Br (2−) and a lower form of H on Ba (−) there is only a rough estimate from PBEsol, by which each would pin the Fermi level later. Around the H vacancy (−), its nearest O (at first 0.96 Å away) moves about 0.05 Å inwards.", "HSE06 often falls short in a gap this wide. DD-RSH-CAM, a hybrid whose exact exchange follows the crystal's screening in r²SCAN, puts the band edges 7.5 eV apart, by our DFT code and without spin–orbit coupling. In oxides that is often 0.5 eV or more too wide. With its edges in place of HSE06's, the same defects would give a p-type limit of 2.78 eV. In our tests on four oxides and nitrides, published n-type limits lay within about 0.2 eV of DD-RSH-CAM's, and three p-type ones between the two hybrids'.", "O on Ba (2+), O on H (3+), O on H (2+), Br on Ba (3+), Br on Ba (2+) and Br on H (4+) are left out, since each doesn't hold that charge here, and takes electrons from the valence band or from distant atoms. Br on H (4−) is left out, since it doesn't hold that charge here, and gives electrons to the conduction band or to distant atoms. Whether a defect holds a charge was tested only in PBEsol or r²SCAN, so a state that is left out might be held with the Fermi level between r²SCAN's band edge and HSE06's. One of the runs for each of O on Ba (2+) and O on Ba (4−) gave no usable energy, so a cheaper form may have been missed.", "A separate study of interstitial H found a state at a charge of +1 that isn't counted here. In the same growth it would put the p-type limit at 1.81 eV, so the one that is given may be too hopeful."]}, "run_times": {"this_property": ["Our DFT code, r²SCAN single point (16 atoms, 36 k-points): 8 s on 4 vCPUs (AMD EPYC).", "Our DFT code, HSE06 single point (16 atoms, 20 k-points): 41 s on 16 vCPUs (AMD EPYC).", "Our DFT code, r²SCAN single point with band energies (16 atoms, 72 k-points, bands at 4 k-points): 14 s on 4 vCPUs (AMD EPYC).", "Our DFT code, r²SCAN DFPT Γ-point phonons, permittivity and Born charges with their ground state (16 atoms, 36 k-points, further k-points of its own for the field's response): 35 s on 16 vCPUs (AMD EPYC).", "pydefect, finite-size charge corrections, 104 runs: 1 to 4 s each on 4 vCPUs, summing to 3.8 min.", "Our DFT code, r²SCAN DFPT permittivity and Born charges with their ground state (16 atoms, 36 k-points, further k-points of its own for the field's response): 15 s on 16 vCPUs (AMD EPYC).", "Our DFT code, RPA@r²SCAN dielectric matrix at one q-point with its ground state (16 atoms, 2 k-points, 1,466 empty bands, 150 eV screening cutoff): 43 s on 16 vCPUs (Intel Xeon).", "Our DFT code, DD-RSH-CAM single point (16 atoms, 20 k-points): 51 s on 16 vCPUs (Intel Xeon).", "Its runs, timed or not, include those on the perfect crystal, and any on an element, but not those behind its hull of competing phases."]}}